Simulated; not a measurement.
{"formula": "Sr11Ca", "space_group": "P4/mmm", "property": "magnetic moments under pressure", "method": {"name": "r²SCAN, from cells of slightly less and more volume with the shape and atoms relaxed, at 0 K", "program": "dft", "known_error": "In our tests of r²SCAN on three strongly magnetic metals, the net moment's fall with pressure was within 12% of the measured one in two of them, but three times too small in YFe₂, and in 29 crystals whose d ln m/d ln V was 1 or more, another meta-GGA found no magnetic order in half, and typically differed by a factor of two in the rest."}, "caution": "Some of these results are doubtful; see the notes after them.", "values": {"log_moment_slope_with_log_volume": null, "hydrostatic_bulk_modulus_GPa": 12.2}, "structure": {"cell": {"a": 6.088, "c": 18.098}, "sites": [["Sr", "1a", 0, 0, 0], ["Sr", "2e", 0, 0.5, 0.5], ["Sr", "2g", 0, 0, 0.3297], ["Sr", "2h", 0.5, 0.5, 0.3304], ["Sr", "4i", 0, 0.5, 0.1604], ["Ca", "1c", 0.5, 0.5, 0]], "relaxed_in": "r²SCAN", "starting_structure": "a guess, made by putting other elements into another crystal's structure, and relaxing or resizing it with learned potentials"}, "ground_state": {"method": "r²SCAN", "program": "dft", "energy_above_hull_meV_per_atom": 9, "magnetic_order": "ferromagnetic", "kind_of_order_is_decided_in_this_method": false}, "notes_on_the_results": {"notes": ["With 2% less and more volume (steps of 0.02 in ln V), and the shape and atoms relaxed, in the same magnetic order, the pressure changes by +0.24 and −0.24 GPa, which is a bulk modulus of 12.2 GPa. Each 1% of volume changes a by 0.35% and c by 0.29%.", "The integral of the spin density's size, which is 0.28 μB per atom, changes by −4.88% when squeezed and by +0.80% when stretched. Those make no single slope, as where the spin state changes. The squeezed side alone gives a d ln m/d ln V of 2.44 and the stretched side 0.40, and neither counts as a result.", "Its elastic constants didn't settle whether the structure is mechanically stable, and these results are for it with its symmetry kept.", "The remaining notes are on the crystal's structure and ground state.", "The magnetic order is undecided, since the lowest states are too close to rank with confidence. DFT often gives a metal weak moments that the real one lacks, so this one's may not be real."]}, "run_times": {"this_property": ["r²SCAN relaxation in a fixed cell, 7 runs (12 atoms, 128 k-points, spin-polarised): from 46 s (1 step) to 78 s (2 steps) on 16 vCPUs (AMD EPYC), summing to 6.9 min."]}}